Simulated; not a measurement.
{"material": "amorphous Ti₅₃Si₃₂Cu₁₅", "nominal_atomic_percent": {"Cu": 15.0, "Si": 32.0, "Ti": 53.0}, "how_its_cells_were_made": "The learned potential PET-MAD-S 1.6 cooled 6 melts of about 100 atoms (starting temperature 2000 to 2300 K) at 22 to 25 K/ps, with its pressure corrected to DFT's, to 45% of their starting temperature, and then to 300 K in a few ps. VASP, in r²SCAN at one k-point, without spin, then relaxed each glass's atoms and volume at 0 K. So fast a quench leaves more disorder than a real glass has, and the composition may really crystallise or unmix.", "cell": "Number 4 of 6. One cell's values scatter about the glass's.", "atoms_in_the_cell": {"Cu": 16, "Si": 32, "Ti": 54}, "structure": {"method": "A learned potential's quench, relaxed in r²SCAN by VASP.", "cubic_cell_side_angstrom": 11.532, "positions_angstrom": {"Cu": [[2.08, 6.95, 4.45], [2.74, 8.9, 6.34], [9.35, 1.4, 10.17], [3.86, 10.11, 2.73], [2.71, 0.96, 9.57], [1.84, 1.24, 0.53], [3.89, 0.94, 1.84], [5.22, 0.23, 3.7], [4.25, 2.0, 11.25], [1.17, 5.29, 8.32], [9.48, 6.96, 6.27], [0.66, 7.64, 9.38], [9.25, 3.95, 11.39], [4.54, 3.52, 1.57], [2.19, 4.96, 5.93], [3.25, 4.37, 3.51]], "Si": [[7.21, 7.73, 3.61], [7.99, 4.75, 9.54], [10.21, 9.79, 2.19], [8.48, 8.72, 10.33], [1.49, 3.16, 4.68], [2.06, 3.64, 1.44], [3.26, 4.28, 8.12], [1.77, 8.09, 11.41], [10.18, 5.54, 1.48], [2.78, 8.11, 2.43], [0.65, 0.85, 2.75], [5.2, 7.39, 8.87], [4.51, 4.32, 10.63], [4.74, 5.12, 5.23], [11.22, 6.96, 4.53], [6.3, 3.1, 6.53], [10.53, 6.22, 8.2], [7.33, 0.84, 4.19], [4.8, 11.11, 8.82], [8.04, 8.96, 6.72], [10.2, 2.64, 7.12], [8.71, 1.74, 0.79], [10.56, 3.22, 3.69], [1.0, 9.74, 7.84], [7.83, 5.45, 1.1], [9.93, 10.66, 9.99], [4.01, 10.39, 5.16], [11.14, 10.19, 5.99], [4.18, 7.95, 11.15], [5.74, 10.69, 1.12], [0.39, 1.61, 10.07], [7.16, 4.59, 4.79]], "Ti": [[1.41, 9.68, 4.22], [2.73, 0.04, 7.09], [4.54, 7.78, 4.4], [5.95, 5.59, 2.8], [6.73, 3.38, 11.3], [0.64, 5.57, 11.44], [3.67, 6.65, 7.01], [6.47, 0.71, 10.56], [5.74, 0.65, 6.41], [7.74, 7.18, 8.51], [1.37, 10.18, 1.55], [6.03, 9.39, 10.36], [0.16, 7.56, 2.1], [10.69, 3.79, 9.26], [10.86, 0.38, 7.99], [2.09, 3.52, 10.41], [0.65, 5.07, 3.01], [6.44, 1.46, 1.79], [10.14, 8.88, 8.21], [3.15, 8.97, 8.99], [8.46, 7.89, 1.36], [0.75, 7.47, 6.72], [3.65, 10.69, 11.3], [8.09, 3.42, 2.6], [3.05, 6.23, 9.78], [4.83, 2.22, 8.67], [2.78, 0.91, 4.22], [7.72, 10.83, 8.57], [8.26, 10.7, 0.44], [5.51, 8.21, 1.72], [7.83, 2.31, 8.32], [6.19, 6.34, 10.98], [10.81, 8.83, 11.46], [1.06, 10.51, 10.24], [10.94, 0.2, 0.55], [7.66, 10.19, 2.83], [3.74, 2.77, 6.1], [9.11, 5.76, 3.79], [8.86, 11.32, 6.0], [6.6, 6.85, 5.96], [3.3, 5.93, 1.1], [0.07, 1.19, 5.36], [11.16, 4.67, 5.94], [5.44, 2.82, 3.99], [9.62, 0.83, 3.02], [8.61, 2.63, 5.25], [5.36, 9.22, 7.1], [1.31, 2.57, 7.63], [9.49, 8.84, 4.48], [9.61, 6.46, 10.57], [8.49, 4.69, 7.05], [6.55, 9.86, 4.92], [5.77, 4.93, 8.31], [11.19, 2.94, 1.03]]}}, "density": {"method": "The volume that VASP's r²SCAN gave after the learned potential's quench.", "known_error": "Against 31 measured amorphous metals it was 3% high on average, and its root-mean-square error in a change was 9%.", "g_per_cm3": 4.87}, "resistivity": {"method": "Calculated by the Kubo–Greenwood formula, in r²SCAN without spin, by our plane-wave PAW DFT code, at 500 eV on a shifted 3×3×3 mesh. The formula's delta function is broadened to a half-width of 0.1 eV at 1/e of its height. The conductivity is averaged over the axes. The structure is VASP's relaxed one, with no thermal motion, so the temperature enters only by the Fermi function. Spin–orbit coupling, localisation beyond the cell, and a real sample's impurities, voids and surfaces are left out.", "known_error": "It narrowly missed our bar on 93 measured amorphous metals with under 40% of Mn, Fe and Co. It was about 10% low on average, and the root-mean-square error of the logarithm was 26% (32% among films), against 53% for one constant. By a split made afterwards, the 71 that are based on transition metals give 21% against 28%, with 83% of clearly different pairs in the right order, where our bar is 85%. All ten that measure over 300 µΩ cm came out at 0.4 to 0.7 of that. Only one of the 93 held nitrogen, and none was a boride or phosphide of an early transition metal.", "at_300_k_microohm_cm": 212.0, "at_other_broadenings_microohm_cm": {"0.05 eV": 216.0, "0.2 eV": 208.0, "0.4 eV": 201.0}, "notes_on_the_results": {"cautions": ["The ten checked alloys that were calculated at over 200 µΩ cm came out at 0.5 to 1.4 of their measured values, and mostly too low."]}}, "density_of_states": {"method": "Our sums over the same levels, in r²SCAN without spin, by our plane-wave PAW DFT code, each broadened by exp(−x²/s²) with s = 0.15 eV, and counting both spins.", "known_error": "It wasn't checked against measurements. A measured Sommerfeld coefficient is larger than the bare one, by the electrons' coupling to vibrations and spins.", "at_the_fermi_level_per_ev_and_atom": 0.74}, "run_times": ["r²SCAN ground state and Kubo–Greenwood sums in our DFT code (102 atoms): 195 s on 16 vCPUs (AMD EPYC)."]}